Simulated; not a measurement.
{"formula": "Ba3Ta2Se8", "space_group": "P2", "property": "relaxed structure and formation energy", "method": {"name": "r²SCAN+rVV10", "program": "dft"}, "notes": ["A learned potential took the relaxation's first steps, and DFT finished it. No distortion of lower symmetry was looked for, except any that an order of spins or orbitals brings, so the crystal may be unstable against one.", "The values with spin–orbit coupling rest on a further run, with no atom moved. All the others leave it out.", "The hull is built from a list of measured and predicted phases of these elements, in the same method. Most of those were relaxed by a learned potential and then loosely by DFT, which in a few left the potential's cell as it was.", "In our tests the cohesive energies of 22 transition metals missed by 0.4 eV per atom on average, and a compound carries its elements' errors in proportion.", "A label such as Ba1 counts that element's sites, in the structure's order.", "The formation energy is relative to bcc Ba, bcc Ta and trigonal Se."], "caution": "Some of these results are doubtful; see the notes after them.", "values": {"formation_energy_eV_per_atom": -1.608, "energy_above_hull_meV_per_atom": 0, "cohesive_energy_eV_per_atom": 5.07, "band_gap_eV": 0.63, "gap_is_direct": false, "least_direct_gap_eV": 0.85, "density_g_per_cm3": 6.36, "volume_Å3_per_atom": 28.23, "magnetic_order": "none", "formation_energy_with_spin_orbit_eV_per_atom": -1.607, "band_gap_with_spin_orbit_eV": 0.62, "least_direct_gap_with_spin_orbit_eV": 0.81, "dimensions_of_bonding": 3, "is_polar": true, "nearest_neighbours_Å": {"Ta–Se": 2.38, "Ba–Se": 3.24}, "neighbours": {"Ba1": "8 Se at 3.29 to 3.45 Å [distorted BaSe₈ cube; 2 more Se at 3.93 Å]", "Ba2": "10 Se at 3.24 to 3.67 Å", "Ba3": "10 Se at 3.27 to 3.67 Å [1 more Se at 4.18 Å]", "Ba4 and Ba5": "11 Se at 3.26 to 3.80 Å", "Ta1 and Ta2": "6 Se at 2.46 to 2.76 Å [TaSe₆ octahedron, uneven bonds, angles 82 to 102°]", "Ta3 and Ta4": "6 Se at 2.38 to 2.96 Å [TaSe₆ octahedron, uneven bonds, angles 78 to 102°]", "Se1, Se2, Se3, Se4, Se5 and Se6": "1 Ta at 2.38 to 2.49 Å and 4 Ba at 3.24 to 3.79 Å", "Se7 and Se12": "2 Ta at 2.51 to 2.75 Å (80 to 82° apart) and 3 Ba at 3.26 to 3.66 Å", "Se8 and Se10": "2 Ta at 2.62 to 2.76 Å (79° apart) and 4 Ba at 3.43 to 3.80 Å", "Se9 and Se11": "2 Ta (1 at 2.46 to 2.49 and 1 at 2.93 to 2.96 Å) (77 to 78° apart) and 4 Ba at 3.38 to 3.72 Å"}, "shortest_distances_of_other_pairs_Å": {"Ta–Ta": 3.38, "Ba–Ta": 4.0}, "lowest_mixture_of_other_formulas": [{"formula": "Ba3Ta2Se9", "space_group": "P2_1/c", "share_of_atoms": 0.538, "formation_energy_eV_per_atom": -1.513, "structure_is_from": "the Materials Project"}, {"formula": "BaTaSe3", "space_group": "P6_3/mmc", "share_of_atoms": 0.385, "formation_energy_eV_per_atom": -1.534, "structure_is_from": "the Materials Project"}, {"formula": "BaSe", "space_group": "Fm-3m", "share_of_atoms": 0.077, "formation_energy_eV_per_atom": -2.395, "structure_is_from": "the Materials Project"}], "energy_above_that_mixture_meV_per_atom": -19}, "structure": {"cell": {"a": 12.582, "b": 7.115, "c": 13.006, "beta": 108.98}, "sites": [["Ba", "1a", 0, 0, 0], ["Ba", "2e", 0.0907, 0.9722, 0.3604], ["Ba", "2e", 0.2129, 0.4595, 0.6562], ["Ba", "2e", 0.3159, 0.4629, 0.0352], ["Ba", "2e", 0.452, 0.953, 0.3105], ["Ta", "1c", 0.5, 0.9999, 0], ["Ta", "1d", 0.5, 0.4325, 0.5], ["Ta", "2e", 0.2306, 0.9367, 0.8283], ["Ta", "2e", 0.2353, 0.4825, 0.3256], ["Se", "2e", 0.0751, 0.4616, 0.395], ["Se", "2e", 0.1054, 0.6992, 0.8488], ["Se", "2e", 0.123, 0.2213, 0.8474], ["Se", "2e", 0.1707, 0.9524, 0.6276], ["Se", "2e", 0.1721, 0.7091, 0.1846], ["Se", "2e", 0.2012, 0.2023, 0.2053], ["Se", "2e", 0.3238, 0.9497, 0.048], ["Se", "2e", 0.3462, 0.7087, 0.4832], ["Se", "2e", 0.347, 0.2067, 0.4936], ["Se", "2e", 0.4059, 0.7219, 0.8507], ["Se", "2e", 0.4099, 0.2169, 0.8495], ["Se", "2e", 0.4426, 0.4671, 0.297]], "relaxed_in": "r²SCAN+rVV10", "before_relaxation": {"source": "a guess, made by putting other elements into another crystal's structure, and relaxing or resizing it with learned potentials", "space_group": "P1", "cell": {"a": 7.178, "b": 12.648, "c": 13.068, "alpha": 71.11, "beta": 89.98, "gamma": 89.96}, "sites": [["Ba", "1a", 0, 0, 0], ["Ba", "1a", 0.0008, 0.1052, 0.6207], ["Ba", "1a", 0.0215, 0.4554, 0.6722], ["Ba", "1a", 0.0227, 0.6419, 0.9487], ["Ba", "1a", 0.0441, 0.5432, 0.3132], ["Ba", "1a", 0.5137, 0.3348, 0.9638], ["Ba", "1a", 0.5168, 0.7658, 0.6557], ["Ba", "1a", 0.5226, 0.2339, 0.3427], ["Ba", "1a", 0.5254, 0.8689, 0.2768], ["Ta", "1a", 0.0535, 0.0494, 0.3114], ["Ta", "1a", 0.4868, 0.0425, 0.8054], ["Ta", "1a", 0.5284, 0.7821, 0.9929], ["Ta", "1a", 0.5289, 0.3156, 0.6402], ["Ta", "1a", 0.9933, 0.3209, 0.1357], ["Ta", "1a", 0.9963, 0.7754, 0.4826], ["Se", "1a", 0.0089, 0.3814, 0.9369], ["Se", "1a", 0.0116, 0.7161, 0.6822], ["Se", "1a", 0.2533, 0.8958, 0.8194], ["Se", "1a", 0.2546, 0.7459, 0.1105], ["Se", "1a", 0.2565, 0.3474, 0.5169], ["Se", "1a", 0.2672, 0.2006, 0.8041], ["Se", "1a", 0.271, 0.1399, 0.1618], ["Se", "1a", 0.2735, 0.4249, 0.16], ["Se", "1a", 0.2764, 0.9595, 0.4571], ["Se", "1a", 0.2767, 0.6735, 0.4576], ["Se", "1a", 0.5144, 0.4764, 0.7054], ["Se", "1a", 0.5143, 0.6283, 0.9136], ["Se", "1a", 0.5182, 0.1057, 0.6058], ["Se", "1a", 0.5209, 0.9888, 0.012], ["Se", "1a", 0.7534, 0.4427, 0.1572], ["Se", "1a", 0.7563, 0.6542, 0.4618], ["Se", "1a", 0.758, 0.2033, 0.796], ["Se", "1a", 0.7576, 0.8941, 0.8265], ["Se", "1a", 0.7639, 0.3683, 0.5023], ["Se", "1a", 0.7667, 0.724, 0.1254], ["Se", "1a", 0.7811, 0.1452, 0.1567], ["Se", "1a", 0.7874, 0.9528, 0.4659], ["Se", "1a", 0.9965, 0.875, 0.2625], ["Se", "1a", 0.9976, 0.2249, 0.3577]]}}, "notes_on_the_results": {"notes": ["With a gap as narrow as this crystal's, r²SCAN+rVV10 can put the wrong valley lowest, as it does in Ge.", "The crystal's relaxation began in space group P1 with 39 atoms in the primitive cell, and ended within 0.03 Å of the higher symmetry of space group P2.", "Through its 8 to 11 Se, each Ba shares faces with 2 to 6 Ba and 0 to 5 Ta, edges with 2 to 6 Ba and 0 to 2 Ta, and corners with 4 to 8 Ba and 3 to 4 Ta. Through its 6 Se, each Ta shares faces with 4 to 6 Ba and 1 to 2 Ta, edges with 0 to 2 Ba, and corners with 4 to 6 Ba.", "No other structure of this formula was found to lie lower.", "No moments survive from a start with parallel spins.", "The band gap is indirect, from the zone-boundary point k = (0.5, 0, −0.5) to Γ. The least direct gap lies at a point near k = (0.17, 0, −0.17). Here k is in the reciprocal axes of the conventional cell.", "At its size, the gap in r²SCAN+rVV10 is typically 20 to 40% too narrow, by our tests, and can be under half the real one."], "on_the_method": {"known_error": "On compounds with a large volume per atom in our tests, it missed measured formation enthalpies by 0.06 eV per atom and volumes by 1.7% on average. Its competing phases and elements may have used any of our builds. Put on one zero, their energies agreed within 0.13 meV per atom in nine of ten, but about one magnetic run in fifty ended in another state."}}, "run_times": {"relaxation_and_ground_state": ["The learned potential PET-MAD, first guess at the structure, which DFT may not use (39 atoms): 12 s on 4 vCPUs (AMD EPYC).", "r²SCAN+rVV10 single point, 3 runs (39 atoms): from 15 s (12 k-points) to 72 s (64 k-points) on 16 vCPUs (AMD EPYC), summing to 2.0 min.", "r²SCAN+rVV10 relaxation, 2 runs (39 atoms): 71 s (16 k-points, 9 steps) and 72 s (36 k-points, 4 steps) on 16 vCPUs (AMD EPYC).", "r²SCAN+rVV10 single point with band energies, 2 runs (39 atoms, 30 k-points): 71 s (bands at 29 k-points) and 2.3 min (bands at 81 k-points) on 16 vCPUs (AMD EPYC).", "r²SCAN+rVV10+SOC single point with band energies (39 atoms, 12 k-points, bands at 12 k-points): 1.8 min on 16 vCPUs (AMD EPYC).", "Together these used 2.6 vCPU-hours."]}}